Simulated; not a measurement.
{"formula": "SnBS3", "space_group": "P2_1/c", "property": "relaxed structure and formation energy", "method": {"name": "r²SCAN+rVV10", "program": "dft", "known_error": "On layered crystals in our tests, it missed measured formation enthalpies by 0.08 eV per atom and volumes by 1.9% on average. Its competing phases and elements may have used any of our builds. Put on one zero, their energies agreed within 0.13 meV per atom in nine of ten, but about one magnetic run in fifty ended in another state."}, "notes": ["A learned potential took the relaxation's first steps, and DFT finished it. No distortion of lower symmetry was looked for, except any that an order of spins or orbitals brings, so the crystal may be unstable against one.", "The values with spin–orbit coupling rest on a further run, with no atom moved. All the others leave it out.", "The hull is built from a list of measured and predicted phases of these elements, in the same method. Most of those were relaxed by a learned potential and then loosely by DFT, which in a few left the potential's cell as it was.", "A label such as S1 counts that element's sites, in the structure's order.", "Our list of phases has no other structure of this formula, so none was compared.", "The gap in r²SCAN+rVV10 is typically 20 to 30% too narrow, by our tests."], "values": {"formation_energy_eV_per_atom": -0.4, "energy_above_hull_meV_per_atom": 114, "cohesive_energy_eV_per_atom": 4.2, "band_gap_eV": 1.95, "gap_is_direct": false, "least_direct_gap_eV": 2.0, "density_g_per_cm3": 3.58, "volume_Å3_per_atom": 20.95, "magnetic_order": "none", "formation_energy_with_spin_orbit_eV_per_atom": -0.395, "band_gap_with_spin_orbit_eV": 1.93, "least_direct_gap_with_spin_orbit_eV": 1.98, "dimensions_of_bonding": 2, "is_polar": false, "nearest_neighbours_Å": {"B–S": 1.89, "Sn–S": 2.7}, "neighbours": {"Sn": "4 S at 2.70 to 2.96 Å [SnS₄, all to one side, with angles of 65 to 126°]", "B": "4 S (1 at 1.89, 2 at 1.92 and 1 at 1.94 Å)", "S1": "1 B at 1.89 Å and 2 Sn at 2.70 and 2.76 Å", "S2": "1 B at 1.92 Å, 1 S at 2.09 Å (B–S–S 98°) and 1 Sn at 2.83 Å", "S3": "2 B at 1.92 and 1.94 Å (79° apart) and 1 Sn at 2.96 Å"}, "shortest_distances_of_other_pairs_Å": {"Sn–B": 3.24}, "lowest_mixture_of_other_formulas": [{"formula": "SnB4S7", "space_group": "Pmn2_1", "share_of_atoms": 0.6, "formation_energy_eV_per_atom": -0.509, "structure_is_from": "Alexandria"}, {"formula": "Sn2S3", "space_group": "Pnma", "share_of_atoms": 0.25, "formation_energy_eV_per_atom": -0.523, "structure_is_from": "the Materials Project"}, {"formula": "SnS2", "space_group": "P-3m1", "share_of_atoms": 0.15, "formation_energy_eV_per_atom": -0.521, "structure_is_from": "the Materials Project"}], "energy_above_that_mixture_meV_per_atom": 114}, "structure": {"cell": {"a": 7.852, "b": 6.329, "c": 10.783, "beta": 128.55}, "sites": [["Sn", "4e", 0.1361, 0.2428, 0.2015], ["B", "4e", 0.41, 0.6543, 0.4139], ["S", "4e", 0.1252, 0.6773, 0.219], ["S", "4e", 0.4109, 0.0982, 0.5186], ["S", "4e", 0.4252, 0.5637, 0.5926]], "relaxed_in": "r²SCAN+rVV10", "before_relaxation": {"source": "a calculated one from the Alexandria database", "space_group": "P2_1/c", "cell": {"a": 8.557, "b": 6.43, "c": 11.673, "beta": 132.7}, "sites": [["Sn", "4e", 0.1333, 0.2439, 0.2092], ["B", "4e", 0.4013, 0.6522, 0.4156], ["S", "4e", 0.114, 0.6691, 0.2239], ["S", "4e", 0.4277, 0.1026, 0.5227], ["S", "4e", 0.4454, 0.5572, 0.5936]]}}, "notes_on_the_results": {"notes": ["Through its 4 S, Sn shares edges with 2 B, and corners with 2 Sn (Sn–S–Sn 104°) and 1 B. Through its 4 S, B shares edges with 2 Sn and 1 B, and a corner with 1 Sn.", "The strongest bonds, judged by their lengths, form layers, and the shortest contact between those is S–S at 3.54 Å.", "The formation energy is relative to grey Sn, α-rhombohedral B and orthorhombic S₈.", "No moments survive from a start with parallel spins.", "The band gap is indirect, from a point near k = (0.37, 0.37, −0.67) to a point near k = (0.48, 0.47, 0.03). At their nearest, the two edges' k-points lie 0.21 Å⁻¹ apart. The least direct gap lies at a point near k = (0.46, 0.43, 0.06). Here k is in the reciprocal axes of the conventional cell."]}, "run_times": {"relaxation_and_ground_state": ["The learned potential PET-MAD, first guess at the structure, which DFT may not use (20 atoms): 15 s on 4 vCPUs (AMD EPYC).", "r²SCAN+rVV10 single point (20 atoms, 24 k-points, spin-polarised): 8 s on 16 vCPUs (AMD EPYC).", "r²SCAN+rVV10 single point (20 atoms, 18 k-points): 10 s on 4 vCPUs (AMD EPYC).", "r²SCAN+rVV10 relaxation, 3 runs (20 atoms): from 10 s (24 k-points, 11 steps) to 11 s (90 k-points, 2 steps) on 16 vCPUs (AMD EPYC), summing to 32 s.", "r²SCAN+rVV10 single point with band energies, 6 runs (20 atoms, 24 k-points): from 5 s (bands at 8 k-points) to 10 s (bands at 48 k-points) on 16 vCPUs (AMD EPYC), summing to 46 s.", "r²SCAN+rVV10+SOC single point with band energies (20 atoms, 18 k-points, bands at 13 k-points): 10 s on 16 vCPUs (AMD EPYC).", "Together these used 27 vCPU-minutes."]}}